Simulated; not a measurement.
{"formula": "Y4CAs", "space_group": "C2/c", "property": "plasma frequency and Fermi velocity", "method": {"name": "r²SCAN+rVV10", "program": "The DFT code and BoltzTraP2 26.3.1", "known_error": "In our tests on 28 metals, its plasma frequencies missed the measured ones by 13% in the median and were mostly too high, most of all in the magnets Fe and FeSn, at 1.7 and 2.6 times the measured."}, "notes": ["BoltzTraP2 interpolated the bands from 4050 irreducible k-points. The sums over the Fermi surface are at 300 K, without spin–orbit coupling. The plasma frequency is Drude's, unscreened. All electrons are taken to have one mean free path λ, which isn't calculated. Correlations that make electrons heavier are left out.", "These are the figures of the magnetic order that is given, and can change much with that order."], "structure": {"cell": {"a": 7.805, "b": 14.624, "c": 6.473, "beta": 124.37}, "sites": [["Y", "8f", 0.1926, 0.1904, 0.2167], ["Y", "8f", 0.2229, 0.0549, 0.7154], ["C", "4e", 0, 0.0635, 0.25], ["As", "4e", 0, 0.5823, 0.25]], "relaxed_in": "r²SCAN+rVV10", "starting_structure": "a calculated one from the Alexandria database"}, "values": {"plasma_frequency_eV": 1.18, "rms_fermi_velocity_1e5_m_per_s": 1.78, "resistivity_times_mean_free_path_1e-16_ohm_m2": 66.7, "lowest_plasma_frequency_eV": 0.87, "highest_plasma_frequency_eV": 1.35, "resistivity_times_mean_free_path_along_best_axis_1e-16_ohm_m2": 53.8, "resistivity_times_mean_free_path_along_worst_axis_1e-16_ohm_m2": 107}, "ground_state": {"method": "r²SCAN+rVV10", "program": "dft", "energy_above_hull_meV_per_atom": 92, "magnetic_order": "antiferromagnetic"}, "notes_on_the_results": {"notes": ["The plasma frequency is 1.35 eV along a, 1.27 normal to the ab plane and 0.87 along b, with a root mean square of 1.18. On their own k-mesh, these sums have 0.43 states per eV and atom at the Fermi level.", "The resistivity times λ is 53.8 × 10⁻¹⁶ Ω m² at 17° from a, 58.8 at 17° from the normal to the ab plane and 107 along b, with a harmonic mean of 66.7.", "The remaining notes are on the crystal's structure and ground state.", "Each spin is spread over several atoms or lies between them. The spin density's absolute value adds up to 1.18 μB per formula unit, and the moments within atomic spheres, without their signs, to 0.16. The state that counts as parallel spins has a net moment of 0.86 μB per formula unit, though part of that state's own spin density is opposed, so that its absolute value adds up to 1.26. DFT often gives a metal weak moments that the real one lacks, so this one's may not be real."]}, "run_times": {"this_property": ["r²SCAN+rVV10 single point with band energies, 18 runs (24 atoms, 180 k-points, spin-polarised): from 5.2 min (bands at 71 k-points) to 14 min (bands at 320 k-points) on 16 vCPUs (Intel Xeon), summing to 2.3 h.", "BoltzTraP2, band interpolation and Boltzmann transport, 4 runs (24 atoms, 20 bands): from 4 s (71 irreducible k-points) to 16 s (1,426 irreducible k-points) on 4 vCPUs (Intel Xeon), summing to 33 s.", "BoltzTraP2, band interpolation and Boltzmann transport (24 atoms, 20 bands, 4,050 irreducible k-points): 57 s on 32 vCPUs (AMD EPYC).", "Together these used 37 vCPU-hours."]}}